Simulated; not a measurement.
{"material": "amorphous SiO₂/largely crystalline HfO₂ with an oxide layer of 75% Ga and 25% Mo", "family": "dipole layers between amorphous silica and largely crystalline hafnia", "design": {"dopant": "Mo", "codopant": "Ga", "share": 75}, "added_cations_1e14_per_cm2": {"Ga": 5.44, "Mo": 1.81}, "method": "Learned potentials made this structure. NEP89 quenched the two films, and PET-MAD relaxed them, and then, with every mass set to 25 u, melted the middle of the stack at 5000 K, held it at 3200 K for 4.5 ps, cooled it to 1400 K in 9 ps and then to 100 K, and relaxed it. r²SCAN in our DFT code at 500 eV (PAW, Γ point, dipole correction) then relaxed it for up to 12 steps, towards 0.12 eV/Å. Atoms tagged 0 stayed where the potentials put them, and those tagged 2 moved as one body. The undoped stacks' and crystalline oxides' values were calculated beforehand in our DFT code, with the same PAW files. A threshold shift is the vacuum step of a blank, which is the same stack with a layer of HfO₂, less this stack's.", "check_against_measurements": {"summary": "This method missed its check against measured shifts twice. At first, against the stack with no layer, only three of La, Al, Y, Mg and Sc had the right sign, where four were asked. The blank was brought in after that, and Ti, Ta, Sr and three lanthanides were tried, the last with Y standing in for them in the melt. Differences between layers were then 0.32 V off (root mean square), where 0.25 was allowed and predicting no change gives 0.44. Against the blank, ten of the 11 shifts were too negative, and two of the three measured as positive weren't reproduced. The most negative shift was about twice the largest reported for it, and for the four new elements with negative measured shifts, differences were no better than predicting none. So the check supports a large change's direction, and not its size. Most measured doses are unknown, and two values are inferred from abstracts. The other elements, and the gap, thickness and energy, are unchecked.", "properties": {"threshold shift": {"bar": "missed, with differences between layers 0.32 V off, where 0.25 was allowed and predicting no change gives 0.44, and two of three measured positive shifts not reproduced", "least_change_taken_as_resolved": "0.75 V"}}}, "limits": "There is no silicon channel, gate metal or fixed charge, and the layer was put at the interface by hand. The potentials have no explicit long-range electrostatics. PET-MAD's energies favour large dipoles more than r²SCAN's do, so it probably exaggerates differences between layers. The slab's free faces can set its gap. The melt's height is fixed by an assumed volume for each oxide, which the added thickness mostly repeats.", "zero_of_the_shifts": "The blank only adds HfO₂ to HfO₂, which should shift nothing, yet its vacuum step lies 0.26 ± 0.05 V from that of the stack with no layer, for an unknown cause. So the zero of these shifts is unsure by about that much, and those from the blank were mostly more negative than the measured ones.", "cells": 126, "threshold_shift_V": {"mean": 0.204, "standard_error": 0.068}, "added_thickness_angstrom": {"mean": 2.715, "standard_error": 0.024}, "slab_gap_r2SCAN_plus_HSE06_opening_eV": {"mean": 3.572, "standard_error": 0.054}, "energy_per_cation_from_crystalline_oxide_eV": {"mean": 0.231, "standard_error": 0.03}, "single_cells_shifts_V": [0.78, 0.57, -1.06, 0.01, -1.47, 0.4, 0.41, 0.36, 0.19, -0.5, 0.61, 0.46, 0.29, 1.14, -0.62, 1.0, -0.38, -0.0, 1.4, 0.0, 0.38, -0.24, 1.89, 0.27, 0.33, -0.78, 0.47, -0.28, -0.1, 0.45, 1.82, 0.17, 0.83, 0.05, 0.28, 0.05, -0.83, 0.88, 0.68, -0.19, 1.53, -0.1, 0.05, -0.25, 1.1, 0.6, 1.26, -0.18, -1.61, 1.22, 1.42, 1.13, -0.12, -0.12, 0.45, 0.66, -0.01, -0.08, 1.12, 0.49, 0.65, -1.03, 0.36, 0.2, -0.45, 0.73, -0.45, -0.85, -0.81, 0.05, 1.15, 0.58, 1.02, 0.04, -0.18, 0.02, 0.1, -0.74, -0.19, 1.41, -0.29, 0.85, -0.16, 0.14, -1.36, 0.5, -0.38, -0.79, 0.48, 0.89, 0.83, 1.63, -1.11, -0.39, -0.2, 1.3, 0.67, -0.88, -0.29, -0.7, 1.92, -1.14, 1.86, 1.38, -0.09, 0.59, 0.05, -0.3, 0.68, -0.62, -0.23, 0.04, -1.36, 0.33, 0.45, -0.28, 0.48, -0.36, -0.89, -0.29, 1.29, 0.29, 0.2, 1.41, -0.28, -0.11], "report": "Means over 126 cells, each ± its standard error. Learned potentials melted, quenched and relaxed them, and r²SCAN relaxed their middles further.\nLeft out: 2 because the gap was under 0.2 eV.\nThreshold shift from the blank: +0.20 ± 0.07 V. Single cells scatter by 0.76 V, with quartiles of −0.28, +0.16 and +0.67 V.\nThat is a dipole of +0.07 ± 0.02 D for each added cation, counted positive where the hafnia's side is positive.\nFrom the stack with no layer, the shift would be +0.47 ± 0.08 V. The check against measurements didn't settle which zero is better.\nFormal ionic charges on the same atoms, with no electronic screening, would give +0.40 ± 0.31 V from the blank.\nIn 4 of the cells, HSE06 at fixed atoms moves the shift by −0.00 ± 0.02 V. That isn't included.\nNo measured shift was compared for Ga.\nNo measured shift was compared for Mo.\nGa: effective coordination number 4.0, with Ga–O bonds of 1.86 Å. Of its oxygens, 33% also bind Si and 55% Hf. Its depths have a standard deviation of 2.1 Å.\nMo: effective coordination number 4.1, with Mo–O bonds of 1.79 Å. Of its oxygens, 14% also bind Si and 48% Hf. Its depths have a standard deviation of 1.4 Å.\nAgainst the stack with no layer, Si–O–Si bridges change by −1.0 ± 0.2 a cell, and oxygens on just one Si by +2.1 ± 0.4. Against the blank, whose HfO₂ itself opens about two bridges, they change by +1.1 ± 0.2 and −2.0 ± 0.4.\nThickness added to the stack with no layer: +2.71 ± 0.02 Å. The melt was held 2.57 Å taller, by an assumed 35.4 Å³ for each added cation with its oxygen, so this thickness mostly repeats an input.\nGap of the whole slab: 3.57 ± 0.05 eV, against 5.09 in the blank. It is r²SCAN's mean of 2.46 eV, plus the 1.11 eV that HSE06 adds in 4 of the cells.\nIn r²SCAN the highest filled state lies 95% on O, with 27% in the two unmelted outer layers. In r²SCAN the lowest empty state lies 56% on Mo, 39% on O, with 0% in the two unmelted outer layers. A state's shares are as our DFT code divides it among the atoms, and another division would give other shares.\nEnergy to take in a cation from Ga₂O₃ (space group 12, relaxed in r²SCAN in VASP) and MoO₃ (space group 52, relaxed in r²SCAN in VASP): +0.23 ± 0.03 eV. It includes what the fast quench leaves in the glass.\nr²SCAN's root mean square force on the melted atoms was 0.19 eV/Å before it relaxed them. The largest force left in a cell has a median of 0.10 eV/Å, and is at most 1.54.", "run_times": ["melt and quench of 2 cells with the learned potential PET-MAD, 64 runs (167 atoms): 2,276 to 6,122 s each on 4 vCPUs (AMD EPYC, Intel Xeon).", "r²SCAN relaxation in our DFT code, 128 runs (167 atoms): 87 to 890 s each on 16 vCPUs (AMD EPYC, Intel Xeon).", "HSE06 single point in our DFT code, 4 runs (167 atoms): 673 to 1,024 s each on 16 vCPUs (AMD EPYC, Intel Xeon)."]}